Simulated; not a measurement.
{"formula": "In2SbP", "space_group": "I-42d", "property": "band gap under pressure", "method": {"name": "r²SCAN+rVV10, from cells of slightly less and more volume with the shape and atoms relaxed, at 0 K", "program": "dft", "known_error": "In our tests of r²SCAN on nine mostly stiff crystals without moments, the gap's dE/d ln V was on average 1.0 eV from the measured one and its dE/dP 7 meV per GPa, though a soft crystal's error per GPa can be many times that."}, "notes": ["The slopes leave out spin–orbit coupling, which can change them.", "The remaining notes are on the crystal's structure and ground state.", "With spin–orbit coupling a gap in r²SCAN+rVV10 is usually too narrow, so it needn't be nearer the real one than the gap without."], "caution": "The crystal's structure or ground state is in some doubt; see the notes after the results.", "structure": {"cell": {"a": 6.208, "c": 12.323}, "sites": [["In", "8d", 0.2835, 0.25, 0.125], ["Sb", "4a", 0, 0, 0], ["P", "4b", 0, 0, 0.5]], "relaxed_in": "r²SCAN+rVV10", "starting_structure": "a calculated one from the Alexandria database"}, "values": {"gap_slope_with_pressure_meV_per_GPa": 106, "gap_slope_with_log_volume_eV": -6.03, "least_direct_gap_slope_with_log_volume_eV": -6.03, "hydrostatic_bulk_modulus_GPa": 57.0}, "ground_state": {"method": "r²SCAN+rVV10", "program": "dft", "energy_above_hull_meV_per_atom": 22, "band_gap_eV": 0.48, "band_gap_with_spin_orbit_eV": 0.38, "magnetic_order": "none"}, "notes_on_the_results": {"notes": ["With 2% less and more volume (steps of 0.02 in ln V), and the shape and atoms relaxed, the pressure changes by +1.19 and −1.09 GPa, which is a bulk modulus of 57.0 GPa. Each 1% of volume changes a by 0.33% and c by 0.33%.", "The r²SCAN+rVV10 gap changes by +121 meV when squeezed and by −120 meV when stretched, so dE/d ln V is −6.03 eV and dE/dP is 105.7 meV per GPa.", "The gap stays direct, so the least direct gap has nearly the same slope.", "The remaining notes are on the crystal's structure and ground state.", "In r²SCAN+rVV10, a gap as narrow as this crystal's is often half the real one, or less."]}, "run_times": {"this_property": ["r²SCAN+rVV10 relaxation in a fixed cell, 5 runs (8 atoms, 144 k-points): from 4 s (1 step) to 6 s (3 steps) on 16 vCPUs (AMD EPYC), summing to 24 s.", "r²SCAN+rVV10 single point with band energies, 3 runs (8 atoms, 5×5×5 k-mesh, bands at 31 k-points): 9 to 15 s each on 4 vCPUs (AMD EPYC), summing to 33 s.", "Together these used 8.6 vCPU-minutes."]}}